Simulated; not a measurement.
{"formula": "CrV3S8", "space_group": "P-6m2", "property": "a calculation that gave no result", "of": {"calculation": "the phonons' Boltzmann equation", "settings": {"functional": "r2SCAN", "temperature": 300, "grain": 100}}, "method": {"name": "the phonons' Boltzmann equation, for the crystal as relaxed in r²SCAN+rVV10", "program": "dft"}, "notes": ["The remaining notes are on the crystal's structure and ground state.", "r²SCAN+rVV10 can give a metal moments that are too large, or that the real one lacks, and can choose the wrong order."], "caution": "The crystal's structure or ground state is in some doubt; see the notes after the results.", "structure": {"cell": {"a": 3.141, "c": 24.207}, "sites": [["Cr", "1a", 0, 0, 0], ["V", "1d", "1/3", "2/3", 0.5], ["V", "2g", 0, 0, 0.2484], ["S", "2g", 0, 0, 0.4385], ["S", "2h", "1/3", "2/3", 0.059], ["S", "2i", "2/3", "1/3", 0.187], ["S", "2i", "2/3", "1/3", 0.3099]], "relaxed_in": "r²SCAN+rVV10", "starting_structure": "a calculated one, made by putting other elements into a structure from the Materials Project or the Crystallography Open Database and relaxing it with the learned potential PET-OMat"}, "ground_state": {"method": "r²SCAN+rVV10", "program": "dft", "energy_above_hull_meV_per_atom": 76, "magnetic_order": "ferromagnetic", "kind_of_order_is_decided_in_this_method": false}, "notes_on_the_results": {"notes": ["The conductivity isn't settled, since in 2 of the first 2 pairs of displaced supercells the electrons settled with other magnetic moments than the crystal's at rest. The supercells have other k-points and another smearing than the ground state, which can change a metal's moments too.", "The remaining notes are on the crystal's structure and ground state.", "The magnetic order is undecided, since the lowest states are too close to rank with confidence.", "The ground state's bands, in r²SCAN+rVV10, touch or overlap only slightly, and that functional can close a real gap."]}, "run_times": {"this_calculation": ["Drawing of randomly displaced supercells: 1 s on 4 vCPUs (AMD EPYC).", "r²SCAN+rVV10 single point, 4 runs (spin-polarised): from 36 s (36 atoms, 25 k-points) to 63 s (60 atoms, 15 k-points) on 16 vCPUs (AMD EPYC), summing to 3.3 min.", "Together these used 53 vCPU-minutes."]}}